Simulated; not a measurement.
{"formula": "Na2PtSe2", "space_group": "Cmc2_1", "property": "point defect", "of": {"defect": "Dy on Na's site", "site": ["Na", "4a", 0, 0.0618, 0]}, "method": {"name": "r²SCAN supercell at one k-point, searched from several starting structures in PBEsol, corrected for its size, and set against HSE06's band edges, with the 4f electrons of Dy held in the core, as many as Dy³⁺ has", "program": "VASP 6.6.1, with our DFT code for the band edges and the permittivity, and pydefect 0.10.1 for the correction", "known_error": "This sort of defect wasn't checked systematically, but donors' levels deeper than 0.1 eV were 0.4 eV from measured ones on average, and anion vacancies' 0.6 eV; any level at which the 4f shell of Dy gains or loses an electron is missing, and so is any charge that needs one; formation energies were 0.5 eV off for Schottky and Frenkel pairs, nearly all in halides, and a like calculation of neutral oxygen vacancies was 0.8 eV off."}, "notes": ["Charges from +2 to 0 were calculated, in a supercell of 50 atoms whose images lie 10.7 Å apart. There, at one mean-value k-point, away from Γ, VASP relaxed eleven defect structures with PBEsol, and then, with r²SCAN, the best at each charge that the defect held. A relaxation stops, often at its first step in the second functional, once it is predicted to gain under 4 meV more in the first or 8 meV in the second, and that gain is counted. One that runs out of steps may have up to 50 meV left. The size correction (after Kumagai and Oba) uses a static permittivity of 7.9 to 16.2 by axis. Of two sites it is on the one that is lowest at a charge of +2, by 0.05 eV in PBEsol. Its other charges were started only there, and on another site its levels may differ.", "The remaining notes are on the crystal's structure and ground state.", "The gap in r²SCAN is typically 20 to 30% too narrow, by our tests."], "caution": "Some of these results are doubtful; see the notes after them.", "values": {"host_band_gap_eV": 1.83, "stable_charges": [2, 1, 0], "further_charges_may_be_stable": true, "transition_levels": [{"charges": "+2/+1", "above_valence_band_eV": 1.34, "below_conduction_band_eV": 0.48}, {"charges": "+1/0", "above_valence_band_eV": 1.7, "below_conduction_band_eV": 0.13, "kind": "probably a shallow donor"}], "formation_energy_with_fermi_level_at_valence_band_top_eV": {"+2": 0.11, "+1": 1.46, "0": 3.15}, "formation_energy_with_fermi_level_in_mid_gap_eV": 1.94, "growth_for_these_energies": {"favours_the_defect": "most", "chemical_potentials_from_elements_at_0_K_eV": {"Dy": -4.52, "Na": -1.38}, "in_equilibrium_with": ["elemental Pt", "solid NaDySe₂ from the Materials Project"]}, "unpaired_electrons_outside_4f_shells": {"+2": 0, "+1": 1, "0": 0}}, "structure": {"cell": {"a": 3.709, "b": 10.748, "c": 11.309}, "sites": [["Na", "4a", 0, 0.0618, 0], ["Na", "4a", 0, 0.3253, 0.2287], ["Pt", "4a", 0, 0.3632, 0.882], ["Se", "4a", 0, 0.0511, 0.2611], ["Se", "4a", 0, 0.2225, 0.503]], "relaxed_in": "r²SCAN", "starting_structure": "a calculated one from the Materials Project"}, "ground_state": {"method": "r²SCAN", "program": "our DFT code", "energy_above_hull_meV_per_atom": 0, "magnetic_order": "none"}, "notes_on_the_results": {"notes": ["Aligned by the mean electrostatic potential, HSE06's valence-band top lies 0.44 eV below r²SCAN's, and its conduction-band bottom 0.26 eV above r²SCAN's, whose gap is 1.13 eV with the supercell's settings. These values leave out spin–orbit coupling, which narrows the ground state's gap by 0.02 eV. Unless it is said below, a deep level stays put while those edges move, so its depth changes by that edge's shift.", "At a charge of +1 and 0 the electron has a wide orbital made of the band's own states, so that electron's energy is counted from the conduction-band bottom, and moves with it from r²SCAN to HSE06.", "At a charge of +2, it has 5 Se at 2.86 to 2.96 Å and 3 Pt at 3.03 to 3.24 Å, where Na had 5 Se at 2.95 to 3.06 Å and 3 Pt at 3.13 to 3.50 Å. At a charge of +1, with one unpaired electron and 44% of the atoms' spin on three Pt, it has 5 Se at 2.85 to 2.97 Å and 3 Pt at 3.00 to 3.24 Å, where Na had 5 Se at 2.95 to 3.06 Å and 3 Pt at 3.13 to 3.50 Å. At a charge of 0, it has 5 Se at 2.85 to 2.98 Å and 3 Pt at 2.98 to 3.24 Å, where Na had 5 Se at 2.95 to 3.06 Å and 3 Pt at 3.13 to 3.50 Å.", "The following capture's numbers are only for information, and aren't settled, since a carrier has a wide orbital, which so small a cell confines. At a charge of +1 the defect can capture a hole from the valence-band top, which frees 1.35 eV. The atoms then move, by 1.6 amu^½ Å in mass-weighted distance, and give 0.11 eV to phonons, so the emission peaks at 1.24 eV. Of that relaxation, 0.03 eV is the correction for the cell's size, mostly for the ions' polarisation beyond it. The motion and its forces are only those within the cell. They relax too little within the cell for the phonons' energy to be told from noise, but by a classical estimate the band is 0.18 eV wide at half its height at 300 K. As it came, that energy is 22 meV, for a Huang–Rhys factor of 5.0, which is only for information. The two states' parabolas cross 3.5 eV up, which is the classical barrier to capture without light. Any error in HSE06's gap passes into these energies.", "The 4f electrons of Dy are held in the core, so any band edge, level or trapping that they would bring is left out. This method has missed carriers that trap themselves on low-spin Co in its oxides, so it may miss one on Pt here, and a level near a band edge may in truth be deeper. No run was made at a negative charge, since the search stops where PBEsol shows no level of the defect's own for more electrons, so such a state isn't ruled out.", "The level (+1/0) is probably shallow, since nearly all of its depth is the correction for the cell's size. Only the nearest neighbours are listed, so longer bonds may be left out.", "The remaining notes are on the crystal's structure and ground state.", "An estimate puts this formula's other structure higher. It rests on a stored DFT result in our DFT code's r²SCAN+rVV10, shifted by a fit to the scale of our DFT code's r²SCAN. Only the shift depends on a structure that a learned potential relaxed."]}, "run_times": {"this_property": ["Our DFT code, r²SCAN single point (10 atoms, 48 k-points): 9 s on 4 vCPUs (AMD EPYC).", "Our DFT code, HSE06 single point with band energies (10 atoms, 96 k-points, bands at 4 k-points): 2.0 min on 16 vCPUs (AMD EPYC).", "Our DFT code, r²SCAN single point with band energies (10 atoms, 96 k-points, bands at 4 k-points): 14 s on 4 vCPUs (AMD EPYC).", "Our DFT code, r²SCAN DFPT Γ-point phonons, permittivity and Born charges with their ground state (10 atoms, 80 k-points, further k-points of its own for the field's response): 51 s on 16 vCPUs (AMD EPYC).", "pydefect, finite-size charge corrections, 10 runs: 2 to 4 s each on 4 vCPUs (Intel Xeon), summing to 24 s.", "Its runs, timed or not, include those on the perfect crystal, and any on an element, but not those behind its hull of competing phases."]}}